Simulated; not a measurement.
{"formula": "GaSe", "space_group": "P6_3mc", "property": "point defect", "of": {"defect": "S on Se's site", "site": ["Se", "2a", 0, 0, 0.2137]}, "method": {"name": "r²SCAN+rVV10 supercell at one k-point, searched from several starting structures in PBEsol, corrected for its size, and set against HSE06's band edges", "program": "VASP 6.6.1, with our DFT code for the band edges and the permittivity, and pydefect 0.10.1 for the correction"}, "notes": ["An electron that might trap itself beside it wasn't sought. Only the nearest neighbours are listed, so longer bonds may be left out.", "The remaining notes are on the crystal's structure and ground state.", "The gap in r²SCAN+rVV10 is typically 20 to 30% too narrow, by our tests."], "caution": "Some of these results are doubtful; see the notes after them.", "structure": {"cell": {"a": 3.755, "c": 32.175}, "sites": [["Ga", "2a", 0, 0, 0], ["Ga", "2a", 0, 0, 0.0756], ["Ga", "2b", "1/3", "2/3", 0.2496], ["Ga", "2b", "1/3", "2/3", 0.3252], ["Se", "2a", 0, 0, 0.2137], ["Se", "2a", 0, 0, 0.3612], ["Se", "2b", "1/3", "2/3", 0.464], ["Se", "2b", "1/3", "2/3", 0.6116]], "relaxed_in": "r²SCAN+rVV10", "starting_structure": "a measured one from the Crystallography Open Database"}, "values": {"host_band_gap_eV": 1.86, "stable_charges": [0], "transition_levels": [], "formation_energy_with_fermi_level_at_valence_band_top_eV": {"0": 0.07}, "formation_energy_with_fermi_level_in_mid_gap_eV": 0.07, "growth_for_these_energies": {"favours_the_defect": "most", "chemical_potentials_from_elements_at_0_K_eV": {"S": -0.95, "Se": -0.75}, "in_equilibrium_with": ["solid GaS from the Materials Project"]}}, "ground_state": {"method": "r²SCAN+rVV10", "program": "our DFT code", "energy_above_hull_meV_per_atom": 0, "magnetic_order": "none"}, "notes_on_the_results": {"notes": ["Charges from +2 to −2 were calculated, in a supercell of 144 atoms whose images lie 11.3 Å apart. There, at one mean-value k-point, away from Γ, VASP relaxed 16 defect structures with PBEsol, and then, with r²SCAN+rVV10, the best at each charge that the defect held. A relaxation stops, often at its first step in the second functional, once it is predicted to gain under 4 meV more in the first or 8 meV in the second, and that gain is counted. One that runs out of steps may have up to 50 meV left. The size correction (after Kumagai and Oba) uses a static permittivity taken as 6.0 to 10.3 by axis. In our DFT code's perturbation theory with r²SCAN a polar vibration is too near zero in frequency to fix the permittivity, and that vibration is taken as real and very soft. Of three sites it is on the one that is lowest at a charge of 0, by 0.00 and 0.00 eV in PBEsol. Its other charges were started only there, and on another site its levels may differ. Of the four sites that Se has, only three were calculated.", "Aligned by the mean electrostatic potential, HSE06's valence-band top lies 0.19 eV below r²SCAN+rVV10's, and its conduction-band bottom 0.26 eV above r²SCAN+rVV10's, whose gap is 1.42 eV with the supercell's settings. Unless it is said below, a deep level stays put while those edges move, so its depth changes by that edge's shift.", "The defect is neutral at every Fermi level, with no level in the gap.", "At a charge of 0, it has 3 Ga at 2.36 Å, where Se had 3 Ga at 2.46 Å."], "on_the_method": {"known_error": "This sort of defect wasn't checked systematically, but donors' levels deeper than 0.1 eV were 0.4 eV from measured ones on average, and anion vacancies' 0.6 eV; formation energies were 0.5 eV off for Schottky and Frenkel pairs, nearly all in halides, and a like calculation of neutral oxygen vacancies was 0.8 eV off."}}, "run_times": {"this_property": ["Our DFT code, r²SCAN single point, 2 runs (16 atoms): 11 s (36 k-points) and 18 s (200 k-points) on 4 vCPUs (AMD EPYC).", "Our DFT code, r²SCAN single point with band energies, 2 runs (16 atoms, 36 k-points): 21 s (bands at 42 k-points) and 29 s (bands at 3 k-points) on 4 vCPUs.", "Our DFT code, HSE06 single point with band energies (16 atoms, 49 k-points, bands at 3 k-points): 3.7 min on 16 vCPUs (Intel Xeon).", "Our DFT code, r²SCAN single point with band energies (16 atoms, 64 k-points, bands at 4 k-points): 18 s on 4 vCPUs (Intel Xeon 6975P-C).", "Our DFT code, r²SCAN DFPT Γ-point phonons, permittivity and Born charges with their ground state (16 atoms, 64 k-points, 288-point k-mesh for the density and further k-points of its own for the field's response): 3.0 min on 16 vCPUs (AMD EPYC).", "pydefect, finite-size charge corrections, 11 runs: 2 to 4 s each on 4 vCPUs (Intel Xeon), summing to 27 s.", "Its runs, timed or not, include those on the perfect crystal, and any on an element, but not those behind its hull of competing phases."]}}